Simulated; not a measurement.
{"formula": "CuSeCl", "space_group": "Cmce", "property": "refractive index and optical absorption", "method": {"name": "r²SCAN+rVV10 by independent particles, moved to HSE06's gap, without excitons, local fields, phonons or spin–orbit coupling", "program": "dft", "known_error": "We have no test on magnets, and in our tests on 54 other crystals with direct gaps over 1.2 eV, it missed the refractive index measured below the gap by 3% on average."}, "notes": ["The onsets share the error of HSE06's gap. We have no test on such magnets, and in our tests on 44 magnetic insulators of 3d metals HSE06 missed the measured gap by 0.7 eV on average.", "The remaining notes are on the crystal's structure and ground state.", "r²SCAN binds monovalent Cu in halides too weakly against divalent Cu and the metal, by 0.3 to 0.5 eV for each Cu atom in our tests against measurement. So it makes the real CuCl, CuBr and CuI unstable, and halides with less Cu too stable.", "r²SCAN+rVV10 can choose the wrong magnetic order, or give one to a crystal that really has none."], "caution": "Some of these results are doubtful; see the notes after them.", "structure": {"cell": {"a": 6.264, "b": 12.848, "c": 6.861}, "sites": [["Cu", "8e", 0.25, 0.0763, 0.25], ["Se", "8f", 0, 0.05, 0.6414], ["Cl", "8f", 0, 0.1768, 0.0941]], "relaxed_in": "r²SCAN+rVV10", "starting_structure": "a calculated one from the Alexandria database"}, "values": {"refractive_index_at_long_wavelengths": 4.17, "electronic_permittivity": 18.8, "refractive_index_at_589_nm": 1.28, "refractive_index_at_589_nm_by_polarisation": {"along a": 0.91, "along b": 2.58, "along c": 0.37}, "birefringence_at_long_wavelengths": 2.68, "birefringence_at_589_nm": 2.208, "abbe_number": null, "onset_of_direct_absorption_at_1_per_μm_eV": 1.13, "onset_above_band_gap_eV": 0.08, "onset_of_direct_absorption_at_10_per_μm_eV": 1.17, "direct_absorption_at_589_nm_per_μm": 44, "efficiency_of_an_ideal_solar_cell_0.5_μm_thick_by_direct_absorption_percent": 30.2}, "ground_state": {"method": "r²SCAN+rVV10", "program": "dft", "energy_above_hull_meV_per_atom": 75, "magnetic_order": "antiferromagnetic"}, "notes_on_the_results": {"notes": ["Every transition is moved up by 0.90 eV, which makes the least direct gap 1.11 eV, as in HSE06. The band gap in HSE06 is 1.05 eV, and without phonons nothing is absorbed between the two.", "The transition across r²SCAN+rVV10's least direct gap is forbidden or nearly so: its Kane energy 2|p|²/m is under 0.01 eV. No transition at that point up to 3.0 eV higher has a mean Kane energy of 1 eV. But absorption is strong just above that gap, so the transition across the least direct gap doesn't describe the edge.", "The polarisations' onsets lie close together: their spread, from where one reaches 1 per μm to where all do, is 0.05 eV.", "Up to 8 eV, the mean ε₂, smoothed by 0.1 eV, has peaks of 79 at 1.3 eV, 2.9 at 3.5 eV, 3.8 at 5.5 eV and 4.9 at 6.7 eV.", "Light of 589 nm lies above the direct gap, so the index there is the real part of a complex one, which we haven't tested and which can change fast with the wavelength. The mean index doesn't rise from 656 nm to 486, where it is 1.23 and 1.01, so it has no Abbe number.", "The mean indices, the absorption, its onsets and the efficiency are from n and k averaged over the three principal polarisations, whose permittivities are the eigenvalues of the complex tensor. The electronic permittivity is the mean of those eigenvalues in the static limit, and so needn't be the mean index squared. At 589 nm the three polarisations have indices of 0.37, 0.91 and 2.58, and coefficients 4πk/λ of 68, 53 and 9.6 per μm. Where the polarisations differ much, a real film or powder can be far from their mean, depending on its grains' size and orientation. For the first polarisation, ε₁ is negative, and a flat face would reflect 88% of the light, so the coefficient says how fast light dies away inside the crystal, and not how much of a beam is absorbed. For the second polarisation, ε₁ is negative, and a flat face would reflect 63% of the light, so the coefficient says how fast light dies away inside the crystal, and not how much of a beam is absorbed. Strong transitions at lower photon energies push at least one polarisation's ε₁ near or below zero there. Local fields and those transitions' lifetimes would move and weaken that resonance, so the values at this wavelength are only rough.", "Sunlight (AM1.5G) offers 45.8 mA/cm² above the band gap of 1.05 eV, of which a film 500 nm thick on a mirror, with no reflection at its front, absorbs 43.5 by direct transitions. With only the radiative loss of a perfect absorber with that gap, a film's efficiency would be 30.2%. That is as uncertain as the absorption near the edge.", "The shift exceeds the gap that it corrects, so the strength of the absorption near the edge is uncertain. Where that absorption is strong, the index is uncertain too, even at long wavelengths. In a magnet one shift for all transitions is crude, and those within an ion's own shell, which colour many such crystals, are missing. Local fields would lower the index and the absorption most for light polarised perpendicular to its layers. In our tests on four layered semiconductors, that index less the one within the layers was 0.2 to 0.6 too high, so a large birefringence may be half the real one, and a small one many times too small or of the wrong sign.", "The remaining notes are on the crystal's structure and ground state.", "Another structure of this formula, one from Alexandria in space group P2_1/c, lies 71 meV per atom below the crystal.", "In r²SCAN+rVV10, a gap as narrow as this crystal's is often half the real one, or less."]}, "run_times": {"this_property": ["HSE06 single point with band energies (24 atoms, 18 k-points, bands at 9 k-points, spin-polarised): 2.0 min on 32 vCPUs (Intel Xeon).", "r²SCAN+rVV10 single point with independent-particle optics (24 atoms, 160 k-points, 40-point k-mesh for the optics, 271 bands, k·p interpolation between the k-points, spin-polarised): 4.4 min on 16 vCPUs (Intel Xeon).", "r²SCAN+rVV10 single point with independent-particle optics (24 atoms, 160 k-points, 1 k-point for the optics, 30 empty bands, spin-polarised): 42 s on 16 vCPUs (AMD EPYC).", "Together these used 2.4 vCPU-hours."]}}